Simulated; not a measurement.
{"subject": "Diffusion of S along the coincidence interface of Ru(0001) with β-Si3N4(0001)", "series": ["Solutes and the host's own atoms diffusing along the coincidence interface of Ru(0001) with β-Si3N4(0001), in which the moving element changes", "Diffusion of S along interfaces of Ru (hcp), in which the liner or cap changes"], "method": "Plane-wave PAW r²SCAN, at a cutoff of 510 eV, with no spin–orbit coupling, zero-point energy, tunnelling or entropy. The periodic cell has 318 sites and one defect, 13.5 Å from its images. Its size is fixed, as are the atoms at its second interface, 12.5 Å away. The perfect crystal's cell has 96 sites, and meshes that are about as dense. A learned potential proposed the defect's forms and the hops between them, some of several atoms at once, from 4.5 Å into the Ru, where heights are negative, to 1.0 Å beyond the interface. The guest wasn't tried on the sites of the Si3N4 or inside that, where it may lie lower. An optimiser of ours then relaxed on r²SCAN's forces the forms that might be lowest, and the forms and saddles of the lowest routes, aiming at 0.03 eV/Å, on 2 k-points and with a Gaussian smearing of 0.25 eV. Those runs had no spin. It passed by those of the host's hops that the potential, corrected by the case's DFT results, put about 0.3 eV or more under their route's top. For some lesser hop it found only a path that stays under the route's top, and no saddle. Hops in which atoms pass from site to site in a ring round the cell were left out. Each relaxed hop was traced from end to end, in steps that move no atom by more than about 1 Å, so a short one may have no points but its ends and its top. No frequencies were calculated. Each energy is a single point on 16 k-points, with a search for lower electronic states, extrapolated from a smearing of 0.15 eV. There the program solves a few k-points and interpolates to the rest, and the search's trials take a coarser mesh. The other methods are such single points on r²SCAN's deciding structures, on 16 k-points, scaled to their own volume of Ru: PBEsol (480 eV, lengths × 0.9954) and RPBE (480 eV, lengths × 1.0116). Lengths, charges and moments are r²SCAN's. A route is a chain of hops that carries S on without end, at least partly along the named direction, and its migration barrier is its highest point over that defect's lowest form. A guest and its vacancy or extra atom travel together, within about half the cell's width, so routes on which they part are left out. Each activation energy counts from the lowest state in its own cell, so where the interface binds the mover it can have a higher one than the crystal and still carry more. An activation energy adds the cost of forming that defect from the lowest state of S in the same cell, with the host's atoms taken from or given to the perfect crystal.", "known_errors": "In random cases without a gap, a second search, twice as hard and on another potential, changed the easiest direction's value by 0.03 eV on average (2% of the mean value), and by over 0.1 eV in 4 of 32, and the other direction's by 0.02 eV on average (1% of the mean value), and by over 0.1 eV in 3 of 32. In tests, mostly of metals' grain boundaries, a new search in a cell of about twice the area changed the easiest direction's value by 0.15 eV on average (8% of the mean value), and by over 0.1 eV in 7 of 12, and the other direction's by 0.13 eV on average (6% of the mean value), and by over 0.1 eV in 3 of 11. One ordered boundary or interface at 0 K isn't a real one, which is more disordered and has many routes.", "lab_check": "This sort missed its lab check, of activation energies along wires' interfaces. Differences between liners or caps were off by 0.39 eV, or 128% of their measured size. Real liners and caps are often amorphous, and ours are crystals.", "clean_interface": {"method": "r²SCAN", "surface_cells_of_wire_and_partner": [25, 3], "angle_between_their_shortest_lattice_vectors_deg": 30.0, "wire_strain_percent": 0, "partner_principal_strains_percent": [2.6, 2.6], "wire_thickness_A": 12.5, "partner_thickness_A": 12.0, "wire_atoms_in_a_full_layer": 25, "wire_atoms_added_at_the_interface": 0, "wires_outer_layers": [{"atoms": 25, "spacing_from_the_partners_first_layer_A": 2.01}], "pairs_across_the_interface": {"Ru-N": {"shortest_A": 2.09, "within_2.6_A": {"pairs_per_nm2": 11.4, "mean_A": 2.26}}, "Ru-Si": {"shortest_A": 2.3, "within_3.08_A": {"pairs_per_nm2": 17.1, "mean_A": 2.69}}}, "work_of_separation_J_m2": 2.63, "work_of_parting_one_layer_within_the_wire_J_m2": 5.14, "found_by": "learned potentials' searches over translations and the number of the wire's atoms, with the lowest forms relaxed in r²SCAN. The orientation and termination were chosen, and the interface was kept sharp."}, "in_the_perfect_crystal": [{"defect": "S on a site", "searched": {"PET-MAD": {"starts": 5, "forms": 1}, "r²SCAN": {"forms": 1}}, "forms": [{"form": "A", "S": {"neighbours_A": {"Ru": [2.36, 2.36, 2.52, 2.52, 2.56, 2.56, 2.81, 2.81, 2.95]}, "next_atom_beyond_those_A": 2.99, "Voronoi_volume_A3": 13.7, "from_the_nearest_Ru_site_A": 0.48, "Bader_charge_e": -0.56}, "over_the_lowest_form_eV": {"r²SCAN": 0.0}}], "lowest_form_over_the_lowest_state_of_S_here_eV": {"r²SCAN": 0.0, "PBEsol": 0.0, "RPBE": 0.0}}, {"defect": "S in place of Ru, with one Ru vacancy", "searched": {"PET-MAD": {"starts": 40, "forms": 14, "paths": 136}, "r²SCAN": {"forms": 2, "paths": 1, "further_tops_looked_at": 6}}, "forms": [{"form": "A", "S": {"neighbours_A": {"Ru": [2.31, 2.31, 2.31, 2.31]}, "next_atom_beyond_those_A": 3.04, "Voronoi_volume_A3": 16.5, "from_the_nearest_Ru_site_A": 1.32, "Bader_charge_e": -0.5}, "emptiest_Ru_site_before_it_was_emptied": {"neighbours_A": {"Ru": [2.64, 2.64, 2.64, 2.64, 2.64, 2.64, 2.7, 2.7, 2.7, 2.7, 2.7, 2.7]}, "next_atom_beyond_those_A": 3.78, "Voronoi_volume_A3": 13.5}, "nearest_atom_to_that_site_now_A": 1.32, "S_to_that_A": 1.32, "over_the_lowest_form_eV": {"r²SCAN": 0.0}}, {"form": "B", "S": {"neighbours_A": {"Ru": [2.24, 2.27, 2.27, 2.59, 2.89, 2.89, 2.9, 2.9]}, "next_atom_beyond_those_A": 3.5, "Voronoi_volume_A3": 16.3, "from_the_nearest_Ru_site_A": 1.36, "Bader_charge_e": -0.49}, "emptiest_Ru_site_before_it_was_emptied": {"neighbours_A": {"Ru": [2.64, 2.64, 2.64, 2.64, 2.64, 2.64, 2.7, 2.7, 2.7, 2.7, 2.7, 2.7]}, "next_atom_beyond_those_A": 3.78, "Voronoi_volume_A3": 13.5}, "nearest_atom_to_that_site_now_A": 1.36, "S_to_that_A": 1.36, "over_the_lowest_form_eV": {"r²SCAN": 0.03}}], "lowest_form_over_the_lowest_state_of_S_here_eV": {"r²SCAN": 1.75, "PBEsol": 2.05, "RPBE": 1.69}, "main_hops": [{"hop": 1, "between_forms": ["A", "B"], "atoms_that_move_A": [["Ru", 2.58], ["S", 1.38]], "S_at_the_top": {"neighbours_A": {"Ru": [2.24, 2.34, 2.37, 2.37, 2.38]}, "next_atom_beyond_those_A": 2.7, "Voronoi_volume_A3": 12.3, "Bader_charge_e": -0.58}, "top_over_its_two_ends_eV": {"r²SCAN": [1.63, 1.6]}, "top_over_the_lowest_form_eV": {"r²SCAN": 1.63}}], "lowest_route_in_any_direction": {"hops_in_a_repeat": 4, "repeat_A": 4.26, "highest_hop": 1, "migration_barrier_eV": {"r²SCAN": 1.63, "PBEsol": 1.6, "RPBE": 1.5}}}, {"defect": "S as an interstitial, or on a site beside an interstitial Ru atom", "searched": {"PET-MAD": {"starts": 57, "forms": 5, "paths": 52}, "r²SCAN": {"forms": 2, "paths": 1}}, "forms": [{"form": "A", "S": {"neighbours_A": {"Ru": [2.12, 2.12, 2.12, 2.13, 2.13, 2.13]}, "next_atom_beyond_those_A": 3.34, "Voronoi_volume_A3": 9.6, "from_the_nearest_Ru_site_A": 1.89, "Bader_charge_e": -0.52}, "over_the_lowest_form_eV": {"r²SCAN": 0.0}}, {"form": "B", "S": {"neighbours_A": {"Ru": [2.03, 2.06, 2.07, 2.07]}, "next_atom_beyond_those_A": 2.79, "Voronoi_volume_A3": 11.5, "from_the_nearest_Ru_site_A": 1.49, "Bader_charge_e": -0.34}, "over_the_lowest_form_eV": {"r²SCAN": 0.59}}], "lowest_form_over_the_lowest_state_of_S_here_eV": {"r²SCAN": 2.09, "PBEsol": 2.24, "RPBE": 1.9}, "main_hops": [{"hop": 1, "between_forms": ["A", "B"], "atoms_that_move_A": [["S", 1.62]], "S_at_the_top": {"neighbours_A": {"Ru": [2.02, 2.02, 2.03]}, "next_atom_beyond_those_A": 2.31, "Voronoi_volume_A3": 10.7, "Bader_charge_e": -0.45}, "top_over_its_two_ends_eV": {"r²SCAN": [0.9, 0.31]}, "top_over_the_lowest_form_eV": {"r²SCAN": 0.9}}], "lowest_route_in_any_direction": {"hops_in_a_repeat": 2, "repeat_A": 2.7, "highest_hop": 1, "migration_barrier_eV": {"r²SCAN": 0.9, "PBEsol": 0.99, "RPBE": 0.85}}}], "at_the_interface": [{"defect": "S on a site", "searched": {"PET-MAD": {"starts": 34, "forms": 18}, "r²SCAN": {"forms": 1}}, "forms": [{"form": "A", "S": {"height_A": -1.25, "neighbours_A": {"Ru": [2.4, 2.4, 2.41, 2.55, 2.55, 2.56, 2.84, 2.84, 2.85]}, "next_atom_beyond_those_A": 3.34, "Voronoi_volume_A3": 14.7, "from_the_nearest_Ru_site_A": 0.23, "Bader_charge_e": -0.57}, "over_the_lowest_form_eV": {"r²SCAN": 0.0}}], "lowest_form_over_the_lowest_state_of_S_here_eV": {"r²SCAN": 0.0, "PBEsol": 0.0, "RPBE": 0.0}}, {"defect": "S in place of Ru, with one Ru vacancy", "searched": {"PET-MAD": {"starts": 292, "forms": 280, "paths": 452}, "r²SCAN": {"forms": 25, "paths": 18, "further_tops_looked_at": 13}}, "forms": [{"form": "A", "S": {"height_A": -1.23, "neighbours_A": {"Ru": [2.31, 2.33, 2.37, 2.44]}, "next_atom_beyond_those_A": 2.83, "Voronoi_volume_A3": 17.7, "from_the_nearest_Ru_site_A": 0.62, "Bader_charge_e": -0.52}, "emptiest_Ru_site_before_it_was_emptied": {"height_A": -1.02, "neighbours_A": {"Ru": [2.55, 2.57, 2.61, 2.61, 2.61, 2.62, 2.68, 2.82, 2.85], "N": [3.03, 3.07], "Si": [3.04]}, "next_atom_beyond_those_A": 3.55, "Voronoi_volume_A3": 15.1}, "nearest_atom_to_that_site_now_A": 2.06, "S_to_that_A": 2.06, "over_the_lowest_form_eV": {"r²SCAN": 0.0}}, {"form": "B", "S": {"height_A": -1.27, "neighbours_A": {"Ru": [2.35, 2.39, 2.42, 2.52, 2.63, 2.76, 2.85, 2.89]}, "next_atom_beyond_those_A": 3.3, "Voronoi_volume_A3": 16.3, "from_the_nearest_Ru_site_A": 0.26, "Bader_charge_e": -0.57}, "emptiest_Ru_site_before_it_was_emptied": {"height_A": -0.91, "neighbours_A": {"N": [2.38, 2.84], "Si": [2.49, 2.83], "Ru": [2.58, 2.6, 2.61, 2.68, 2.7, 2.71, 2.73, 2.83, 2.87]}, "next_atom_beyond_those_A": 3.63, "Voronoi_volume_A3": 13.4}, "nearest_atom_to_that_site_now_A": 2.49, "S_to_that_A": 2.62, "over_the_lowest_form_eV": {"r²SCAN": 0.07}}, {"form": "C", "S": {"height_A": -0.83, "neighbours_A": {"Si": [2.21], "Ru": [2.37, 2.38]}, "next_atom_beyond_those_A": 2.63, "Voronoi_volume_A3": 16.0, "from_the_nearest_Ru_site_A": 0.65, "Bader_charge_e": -0.95}, "emptiest_Ru_site_before_it_was_emptied": {"height_A": -0.98, "neighbours_A": {"N": [2.15], "Ru": [2.56, 2.62, 2.62, 2.63, 2.64, 2.69, 2.7, 2.82, 2.82]}, "next_atom_beyond_those_A": 3.19, "Voronoi_volume_A3": 14.2}, "nearest_atom_to_that_site_now_A": 2.18, "S_to_that_A": 2.18, "over_the_lowest_form_eV": {"r²SCAN": 1.45}}, {"form": "D", "S": {"height_A": -1.17, "neighbours_A": {"Ru": [2.28, 2.42, 2.42, 2.46, 2.56, 2.56, 2.76, 3.03], "N": [2.84]}, "next_atom_beyond_those_A": 3.4, "Voronoi_volume_A3": 14.6, "from_the_nearest_Ru_site_A": 0.52, "Bader_charge_e": -0.55}, "emptiest_Ru_site_before_it_was_emptied": {"height_A": -1.18, "neighbours_A": {"Si": [2.3], "Ru": [2.5, 2.52, 2.55, 2.63, 2.64, 2.65, 2.67, 2.69, 2.83]}, "next_atom_beyond_those_A": 3.07, "Voronoi_volume_A3": 13.3}, "nearest_atom_to_that_site_now_A": 1.62, "S_to_that_A": 2.84, "host_atoms_well_off_their_sites": 1, "over_the_lowest_form_eV": {"r²SCAN": 1.5}}, {"form": "E", "S": {"height_A": -1.19, "neighbours_A": {"Ru": [2.27, 2.4, 2.5, 2.54, 2.59, 2.7, 2.9], "N": [2.85]}, "next_atom_beyond_those_A": 3.16, "Voronoi_volume_A3": 16.0, "from_the_nearest_Ru_site_A": 0.57, "Bader_charge_e": -0.54}, "emptiest_Ru_site_before_it_was_emptied": {"height_A": -1.18, "neighbours_A": {"Si": [2.3], "Ru": [2.5, 2.52, 2.55, 2.63, 2.64, 2.65, 2.67, 2.69, 2.83]}, "next_atom_beyond_those_A": 3.07, "Voronoi_volume_A3": 13.3}, "nearest_atom_to_that_site_now_A": 2.26, "S_to_that_A": 2.82, "over_the_lowest_form_eV": {"r²SCAN": 1.9}}, {"form": "F", "S": {"height_A": -1.04, "neighbours_A": {"Ru": [2.26, 2.27, 2.29, 2.46]}, "next_atom_beyond_those_A": 2.72, "Voronoi_volume_A3": 15.3, "from_the_nearest_Ru_site_A": 0.72, "Bader_charge_e": -0.5}, "emptiest_Ru_site_before_it_was_emptied": {"height_A": -0.98, "neighbours_A": {"N": [2.15], "Ru": [2.56, 2.62, 2.62, 2.63, 2.64, 2.69, 2.7, 2.82, 2.82]}, "next_atom_beyond_those_A": 3.19, "Voronoi_volume_A3": 14.2}, "nearest_atom_to_that_site_now_A": 2.07, "S_to_that_A": 2.41, "over_the_lowest_form_eV": {"r²SCAN": 1.97}}], "lowest_form_over_the_lowest_state_of_S_here_eV": {"r²SCAN": 0.76, "PBEsol": 1.06, "RPBE": 0.64}, "main_hops": [{"hop": 1, "between_forms": ["D", "C"], "atoms_that_move_A": [["S", 2.33], ["Ru", 0.99]], "S_at_the_top": {"height_A": -1.15, "neighbours_A": {"Ru": [2.21, 2.22, 2.28]}, "next_atom_beyond_those_A": 2.52, "Voronoi_volume_A3": 16.2, "Bader_charge_e": -0.56}, "top_over_its_two_ends_eV": {"r²SCAN": [0.7, 0.75]}, "top_over_the_lowest_form_eV": {"r²SCAN": 2.2}}, {"hop": 2, "between_forms": ["one that isn't listed", "one that isn't listed"], "atoms_that_move_A": [["Ru", 2.72]], "Ru_at_the_top": {"height_A": -1.08, "neighbours_A": {"Si": [2.3], "S": [2.48], "N": [2.5, 2.82], "Ru": [2.5, 2.61, 2.74, 2.75, 2.76, 2.94]}, "next_atom_beyond_those_A": 3.15, "Voronoi_volume_A3": 14.6, "Bader_charge_e": -0.1}, "top_over_the_lowest_form_eV": {"r²SCAN": 2.61}}, {"hop": 3, "between_forms": ["E", "F"], "atoms_that_move_A": [["Ru", 2.13]], "Ru_at_the_top": {"height_A": -0.77, "neighbours_A": {"N": [2.08], "S": [2.34], "Ru": [2.56, 2.58, 2.74]}, "next_atom_beyond_those_A": 3.05, "Voronoi_volume_A3": 16.4, "Bader_charge_e": 0.34}, "top_over_its_two_ends_eV": {"r²SCAN": [0.72, 0.66]}, "top_over_the_lowest_form_eV": {"r²SCAN": 2.62}}], "lowest_route_along_[2-1-10]": {"hops_in_a_repeat": 32, "repeat_A": {"[2-1-10]": 13.52, "[01-10]": 0.0}, "highest_hop": 3, "migration_barrier_eV": {"r²SCAN": 2.62, "PBEsol": 2.6, "RPBE": 2.49}}, "lowest_route_along_[01-10]": {"hops_in_a_repeat": 32, "repeat_A": {"[2-1-10]": 6.76, "[01-10]": 11.71}, "highest_hop": 3, "migration_barrier_eV": {"r²SCAN": 2.62, "PBEsol": 2.6, "RPBE": 2.49}}}, {"defect": "S as an interstitial, or on a site beside an interstitial Ru atom", "searched": {"PET-MAD": {"starts": 279, "forms": 105, "paths": 368}, "r²SCAN": {"forms": 10, "paths": 7, "further_tops_looked_at": 4}}, "forms": [{"form": "A", "S": {"height_A": 0.59, "neighbours_A": {"Ru": [2.17, 2.26, 2.39], "Si": [2.48], "N": [2.54, 2.63]}, "next_atom_beyond_those_A": 2.78, "Voronoi_volume_A3": 14.7, "from_the_nearest_Ru_site_A": 1.89, "Bader_charge_e": -0.41}, "over_the_lowest_form_eV": {"r²SCAN": 0.0}}, {"form": "B", "S": {"height_A": -1.49, "neighbours_A": {"Ru": [2.11, 2.21, 2.27, 2.29, 2.32]}, "next_atom_beyond_those_A": 2.65, "Voronoi_volume_A3": 11.3, "from_the_nearest_Ru_site_A": 0.76, "Bader_charge_e": -0.52}, "Ru_atom_farthest_off_a_site": {"height_A": 0.11, "neighbours_A": {"N": [2.03, 2.28], "S": [2.11], "Ru": [2.47, 2.52], "Si": [2.66]}, "next_atom_beyond_those_A": 2.96, "Voronoi_volume_A3": 13.2, "from_the_nearest_Ru_site_A": 1.37}, "S_to_that_A": 2.11, "host_atoms_well_off_their_sites": 1, "over_the_lowest_form_eV": {"r²SCAN": 0.76}}, {"form": "C", "S": {"height_A": -1.49, "neighbours_A": {"Ru": [2.07, 2.16, 2.19, 2.21, 2.28]}, "next_atom_beyond_those_A": 2.84, "Voronoi_volume_A3": 11.8, "from_the_nearest_Ru_site_A": 1.02, "Bader_charge_e": -0.53}, "Ru_atom_farthest_off_a_site": {"height_A": -0.19, "neighbours_A": {"N": [1.88], "S": [2.07], "Ru": [2.38, 2.4]}, "next_atom_beyond_those_A": 2.83, "Voronoi_volume_A3": 13.5, "from_the_nearest_Ru_site_A": 1.09}, "S_to_that_A": 2.07, "host_atoms_well_off_their_sites": 1, "over_the_lowest_form_eV": {"r²SCAN": 1.67}}], "lowest_form_over_the_lowest_state_of_S_here_eV": {"r²SCAN": 1.03, "PBEsol": 0.98, "RPBE": 0.98}, "main_hops": [{"hop": 1, "between_forms": ["one that isn't listed", "C"], "atoms_that_move_A": [["S", 1.28], ["Ru", 1.25], ["Ru", 0.97]], "S_at_the_top": {"height_A": -1.49, "neighbours_A": {"Ru": [2.1, 2.1, 2.13, 2.14]}, "next_atom_beyond_those_A": 2.5, "Voronoi_volume_A3": 11.4, "Bader_charge_e": -0.52}, "top_over_the_lowest_form_eV": {"r²SCAN": 1.83}}, {"hop": 2, "between_forms": ["C", "B"], "atoms_that_move_A": [["S", 1.3], ["Ru", 1.29]], "S_at_the_top": {"height_A": -1.58, "neighbours_A": {"Ru": [2.05, 2.17, 2.19, 2.2, 2.25]}, "next_atom_beyond_those_A": 2.81, "Voronoi_volume_A3": 11.5, "Bader_charge_e": -0.49}, "top_over_its_two_ends_eV": {"r²SCAN": [0.26, 1.17]}, "top_over_the_lowest_form_eV": {"r²SCAN": 1.93}}], "lowest_route_along_[2-1-10]": {"hops_in_a_repeat": 11, "repeat_A": {"[2-1-10]": 6.76, "[01-10]": 11.71}, "highest_hop": 2, "migration_barrier_eV": {"r²SCAN": 1.93, "PBEsol": 2.22, "RPBE": 1.78}}, "lowest_route_along_[01-10]": {"hops_in_a_repeat": 11, "repeat_A": {"[2-1-10]": 6.76, "[01-10]": 11.71}, "highest_hop": 2, "migration_barrier_eV": {"r²SCAN": 1.93, "PBEsol": 2.22, "RPBE": 1.78}}}], "result": {"in the perfect crystal": {"carried_in_r²SCAN_by": "S as an interstitial, or on a site beside an interstitial Ru atom", "activation_energy_eV": {"r²SCAN": 2.99, "PBEsol": 3.23, "RPBE": 2.76}}, "along [2-1-10]": {"carried_in_r²SCAN_by": "S as an interstitial, or on a site beside an interstitial Ru atom", "activation_energy_eV": {"r²SCAN": 2.96, "PBEsol": 3.2, "RPBE": 2.76}}, "along [01-10]": {"carried_in_r²SCAN_by": "S as an interstitial, or on a site beside an interstitial Ru atom", "activation_energy_eV": {"r²SCAN": 2.96, "PBEsol": 3.2, "RPBE": 2.76}}, "segregation_energy_eV_negative_if_bound": {"r²SCAN": -2.61, "PBEsol": -2.59, "RPBE": -2.42}, "easiest_top_over_the_lowest_state_in_the_perfect_crystal_eV": {"r²SCAN": 0.35, "PBEsol": 0.61, "RPBE": 0.34}, "easiest_direction_less_the_perfect_crystal_eV": {"r²SCAN": -0.03, "PBEsol": -0.03, "RPBE": 0.0}, "agreement": "In r²SCAN, PBEsol and RPBE the difference is within 0.05 eV of zero.", "with_the_segregation_energy_counted": {"about": "That difference plus the segregation energy is the change in the activation energy of the flux of S, while it's dilute and in equilibrium with the perfect crystal. A strongly bound one soon fills its sites, and then gains less.", "easiest_direction_less_the_perfect_crystal_eV": {"r²SCAN": -2.64, "PBEsol": -2.62, "RPBE": -2.42}, "agreement": "The methods agree on the sign. In r²SCAN, PBEsol and RPBE that flux has a lower activation energy along the interface. They span 0.22 eV, or 8% of the largest."}, "log10_rates": {"about": "The common logarithm of (kT/h) exp(−E/kT), per second, with that activation energy as E. The prefactor is assumed, and entropies and correlation are left out, so it may be off by a few powers of ten.", "at_100_C": {"easiest direction": {"r²SCAN": -27.1, "PBEsol": -30.3, "RPBE": -24.4, "spread": 5.9}, "perfect crystal": {"r²SCAN": -27.5, "PBEsol": -30.7, "RPBE": -24.4, "spread": 6.3}}, "at_400_C": {"easiest direction": {"r²SCAN": -9.0, "PBEsol": -10.8, "RPBE": -7.5, "spread": 3.3}, "perfect crystal": {"r²SCAN": -9.2, "PBEsol": -11.0, "RPBE": -7.5, "spread": 3.5}}}}, "structures": {"of": "S as an interstitial, or on a site beside an interstitial Ru atom, at the interface, relaxed in r²SCAN", "cell_A": [[13.5215, 0.0, 0.0], [-6.7608, 11.71, 0.0], [0.0, 0.0, 24.551]], "interface_at_z_A": 12.28, "symbols": "Si Si Si N N N N Si Si Si N N N N Si Si Si N N N N Si Si Si N N N N Si Si Si N N N N Si Si Si N N N N Ru Ru Ru Ru Ru Ru Ru Ru Ru Ru Ru Ru Ru Ru Ru Ru Ru Ru Ru Ru Ru Ru Ru Ru Ru Si Si Si N N N N Si Si Si N N N N Si Si Si N N N N Si Si Si N N N N Si Si Si N N N N Si Si Si N N N N Si Si Si N N N N Si Si Si N N N N Si Si Si N N N N Si Si Si N N N N Si Si Si N N N N Si Si Si N N N N Si Si Si N N N N Si Si Si N N N N Si Si Si N N N N Si Si Si N N N N Si Si Si N N N N Si Si Si N N N N Ru Ru Ru Ru Ru Ru Ru Ru Ru Ru Ru Ru Ru Ru Ru Ru Ru Ru Ru Ru Ru Ru Ru Ru Ru Ru Ru Ru Ru Ru Ru Ru Ru Ru Ru Ru Ru Ru Ru Ru Ru Ru Ru Ru Ru Ru Ru Ru Ru Ru Ru Ru Ru Ru Ru Ru Ru Ru Ru Ru Ru Ru Ru Ru Ru Ru Ru Ru Ru Ru Ru Ru Ru Ru Ru Ru Ru Ru Ru Ru Ru Ru Ru Ru Ru Ru Ru Ru Ru Ru Ru Ru Ru Ru Ru Ru Ru Ru Ru Ru Ru Ru Ru Ru Ru Ru Ru Ru Ru Ru Ru Ru Ru Ru Ru Ru Ru Ru Ru Ru Ru Ru Ru Ru Ru S", "lowest_form_A": [[5.56, 6.4, 21.94], [5.19, 9.4, 21.88], [2.72, 7.6, 21.95], [4.49, 7.79, 22.01], [11.28, 1.07, 21.82], [6.95, 1.43, 21.82], [2.04, 9.21, 21.82], [-1.22, 10.32, 21.88], [5.22, 1.65, 21.95], [-4.0, 11.5, 21.94], [4.5, 0.03, 22.01], [4.53, 5.0, 21.82], [0.17, 5.33, 21.82], [2.06, 1.39, 21.82], [-1.19, 2.46, 21.95], [-1.56, 5.52, 21.94], [9.54, 3.7, 21.88], [-2.23, 3.9, 22.01], [-2.26, 8.89, 21.8], [6.95, 9.22, 21.8], [8.83, 5.32, 21.8], [7.97, 1.47, 23.22], [1.5, 10.07, 23.22], [10.8, 0.17, 23.22], [9.01, 0.0, 23.22], [2.04, 6.82, 23.37], [6.61, 6.43, 23.38], [4.72, 10.33, 23.2], [1.08, 5.34, 23.28], [1.6, 2.17, 23.28], [4.08, 4.2, 23.28], [2.25, 3.9, 23.21], [-4.5, 10.58, 23.38], [-0.18, 10.26, 23.2], [4.88, 2.63, 23.37], [7.9, 9.18, 23.23], [8.38, 6.16, 23.23], [-2.76, 8.08, 23.23], [-4.51, 7.81, 23.18], [8.97, 2.83, 23.2], [-0.17, 2.26, 23.37], [-2.11, 6.41, 23.38], [4.95, 10.17, 0.68], [10.39, 0.82, 0.84], [9.0, 3.11, 0.68], [7.59, 5.4, 0.71], [6.31, 7.77, 0.62], [-5.88, 10.24, 0.71], [-0.46, 0.89, 0.66], [-1.81, 3.14, 0.74], [-3.13, 5.49, 0.62], [-4.51, 7.81, 0.79], [-3.19, 10.16, 0.62], [2.24, 0.79, 0.64], [0.85, 3.18, 0.82], [-0.44, 5.47, 0.64], [-1.72, 7.78, 0.71], [-0.43, 10.15, 0.68], [4.94, 0.76, 0.74], [3.58, 3.05, 0.82], [2.33, 5.48, 0.82], [1.0, 7.76, 0.66], [2.27, 10.11, 0.84], [7.61, 0.78, 0.84], [6.22, 3.07, 0.66], [4.96, 5.45, 0.64], [3.63, 7.81, 0.74], [5.68, 6.36, 13.29], [5.46, 9.45, 13.32], [2.9, 7.55, 13.33], [4.66, 7.85, 13.34], [11.36, 1.22, 13.32], [6.9, 1.36, 13.3], [2.2, 9.11, 13.32], [-1.05, 10.15, 13.3], [5.18, 1.54, 13.34], [-3.9, 11.43, 13.37], [-2.14, 11.54, 13.38], [4.55, 5.02, 13.23], [0.22, 5.31, 13.22], [2.36, 1.46, 13.28], [-1.13, 2.59, 13.32], [-1.51, 5.58, 13.28], [9.45, 3.71, 13.32], [11.22, 3.96, 13.34], [-2.08, 8.76, 13.22], [7.11, 9.0, 13.37], [8.71, 5.26, 13.23], [7.99, 1.37, 14.62], [1.66, 10.06, 14.64], [10.84, 0.23, 14.61], [9.09, -0.02, 14.55], [2.32, 6.71, 14.73], [6.62, 6.33, 14.76], [4.85, 10.34, 14.67], [1.26, 5.31, 14.63], [1.67, 2.31, 14.66], [4.05, 4.11, 14.63], [2.32, 3.92, 14.56], [-4.38, 10.56, 14.79], [-0.09, 10.21, 14.72], [4.75, 2.49, 14.73], [8.11, 9.13, 14.72], [8.34, 6.16, 14.66], [-2.65, 7.94, 14.65], [-4.38, 7.73, 14.65], [9.0, 2.81, 14.71], [-0.1, 2.51, 14.73], [-1.95, 6.37, 14.75], [5.59, 6.36, 16.15], [5.3, 9.42, 16.11], [2.8, 7.61, 16.15], [4.56, 7.8, 16.11], [11.34, 1.03, 16.1], [7.03, 1.41, 16.11], [2.1, 9.22, 16.12], [-1.14, 10.26, 16.12], [5.29, 1.62, 16.15], [-3.93, 11.5, 16.18], [4.58, -0.01, 16.13], [4.56, 4.93, 16.11], [0.28, 5.33, 16.1], [2.08, 1.41, 16.12], [-1.14, 2.45, 16.14], [-1.48, 5.49, 16.15], [9.56, 3.69, 16.13], [11.32, 3.87, 16.11], [-2.16, 8.82, 16.1], [7.06, 9.22, 16.13], [8.83, 5.3, 16.11], [8.01, 1.41, 17.54], [1.59, 10.08, 17.55], [10.82, 0.18, 17.53], [9.06, -0.01, 17.53], [2.28, 6.76, 17.59], [6.58, 6.35, 17.59], [4.79, 10.28, 17.54], [1.25, 5.32, 17.55], [1.58, 2.27, 17.55], [4.05, 4.08, 17.54], [2.29, 3.89, 17.53], [-4.47, 10.66, 17.61], [-0.17, 10.26, 17.57], [4.79, 2.48, 17.58], [8.02, 9.22, 17.57], [8.34, 6.18, 17.54], [-2.7, 7.98, 17.53], [-4.46, 7.79, 17.54], [9.04, 2.85, 17.56], [-0.18, 2.44, 17.59], [-1.98, 6.36, 17.57], [5.58, 6.37, 19.02], [5.25, 9.41, 18.99], [2.78, 7.61, 19.03], [4.53, 7.8, 19.03], [11.32, 1.03, 18.98], [7.01, 1.44, 18.98], [2.04, 9.22, 18.99], [-1.18, 10.28, 18.99], [5.25, 1.62, 19.03], [-3.98, 11.52, 19.04], [4.54, -0.0, 19.04], [4.55, 4.93, 18.99], [0.25, 5.34, 18.98], [2.05, 1.42, 19.0], [-1.18, 2.47, 19.02], [-1.51, 5.51, 19.02], [9.54, 3.7, 19.0], [-2.22, 3.9, 19.03], [-2.2, 8.83, 18.97], [7.01, 9.25, 18.98], [8.8, 5.32, 18.98], [7.99, 1.43, 20.41], [1.54, 10.09, 20.41], [10.79, 0.18, 20.4], [9.03, -0.0, 20.44], [2.25, 6.76, 20.47], [6.55, 6.37, 20.47], [4.74, 10.27, 20.41], [1.22, 5.33, 20.42], [1.55, 2.29, 20.42], [4.02, 4.09, 20.42], [2.27, 3.9, 20.45], [-4.5, 10.66, 20.48], [-0.22, 10.28, 20.43], [4.75, 2.48, 20.47], [7.99, 9.23, 20.41], [8.31, 6.19, 20.4], [-2.74, 7.99, 20.4], [-4.49, 7.8, 20.42], [9.03, 2.86, 20.42], [-0.2, 2.46, 20.48], [-2.02, 6.38, 20.46], [3.62, 10.94, 2.86], [8.98, 1.59, 2.86], [7.64, 3.9, 2.76], [6.3, 6.27, 2.84], [4.98, 8.6, 2.73], [6.29, 10.95, 2.76], [11.73, 1.58, 2.78], [10.33, 3.92, 2.74], [9.0, 6.21, 2.76], [7.62, 8.62, 2.76], [-4.5, 10.92, 2.85], [0.91, 1.55, 2.78], [-0.5, 3.95, 2.8], [-1.84, 6.24, 2.84], [-3.13, 8.61, 2.76], [-1.82, 10.9, 2.74], [3.59, 1.51, 2.81], [2.25, 3.91, 2.82], [0.87, 6.25, 2.78], [-0.44, 8.59, 2.76], [0.88, 10.91, 2.86], [6.28, 1.57, 2.79], [4.96, 3.93, 2.78], [3.64, 6.27, 2.81], [2.24, 8.57, 2.78], [4.94, 10.14, 4.91], [10.34, 0.81, 4.92], [8.99, 3.15, 4.92], [7.64, 5.46, 4.9], [6.28, 7.82, 4.91], [7.63, 10.16, 4.91], [-0.48, 0.79, 4.92], [11.68, 3.14, 4.94], [10.33, 5.46, 4.92], [-4.53, 7.82, 4.91], [-3.17, 10.15, 4.93], [2.23, 0.79, 4.91], [0.86, 3.12, 4.92], [-0.48, 5.48, 4.91], [-1.83, 7.82, 4.9], [-0.5, 10.15, 4.92], [4.94, 0.78, 4.94], [3.59, 3.12, 4.93], [2.23, 5.49, 4.92], [0.88, 7.82, 4.92], [2.23, 10.14, 4.92], [7.62, 0.79, 4.93], [6.29, 3.13, 4.93], [4.94, 5.47, 4.91], [3.58, 7.82, 4.92], [3.54, 10.95, 7.05], [8.98, 1.58, 7.07], [7.64, 3.92, 7.06], [6.28, 6.26, 7.08], [4.9, 8.58, 7.04], [6.26, 10.93, 7.04], [11.69, 1.57, 7.06], [10.34, 3.9, 7.07], [8.98, 6.28, 7.05], [7.64, 8.58, 7.04], [-4.55, 10.94, 7.08], [0.88, 1.59, 7.1], [-0.47, 3.91, 7.07], [-1.84, 6.27, 7.08], [-3.21, 8.61, 7.05], [-1.85, 10.95, 7.08], [3.57, 1.59, 7.1], [2.22, 3.92, 7.04], [0.87, 6.26, 7.08], [-0.49, 8.61, 7.08], [0.84, 10.94, 7.08], [6.27, 1.59, 7.09], [4.92, 3.91, 7.09], [3.55, 6.25, 7.08], [2.19, 8.59, 7.08], [4.83, 10.12, 9.1], [10.32, 0.79, 9.19], [8.98, 3.13, 9.2], [7.69, 5.47, 9.15], [6.27, 7.84, 9.14], [7.58, 10.11, 9.12], [-0.48, 0.79, 9.16], [-1.78, 3.1, 9.2], [10.31, 5.49, 9.15], [-4.56, 7.84, 9.25], [-3.24, 10.15, 9.2], [2.2, 0.82, 9.2], [0.87, 3.11, 9.23], [-0.47, 5.48, 9.16], [-1.88, 7.88, 9.16], [-0.51, 10.18, 9.22], [4.91, 0.87, 9.22], [3.6, 3.15, 9.27], [2.19, 5.5, 9.26], [0.81, 7.82, 9.24], [2.16, 10.16, 9.2], [7.62, 0.8, 9.2], [6.29, 3.18, 9.24], [4.9, 5.47, 9.15], [3.49, 7.78, 9.2], [3.48, 10.95, 11.2], [9.0, 1.52, 11.25], [7.66, 4.02, 11.31], [6.33, 6.28, 11.09], [4.84, 8.51, 11.22], [6.16, 10.84, 11.1], [11.66, 1.45, 11.25], [10.46, 3.93, 11.21], [9.01, 6.2, 11.31], [7.54, 8.6, 11.36], [-4.67, 10.9, 11.27], [0.96, 1.61, 11.54], [-0.4, 3.92, 11.32], [-1.88, 6.29, 11.12], [-3.17, 8.65, 11.34], [-1.94, 11.06, 11.23], [3.58, 1.71, 11.42], [2.22, 3.92, 11.26], [0.8, 6.23, 11.34], [-0.6, 8.59, 11.35], [0.85, 11.0, 11.28], [6.39, 1.67, 11.27], [4.95, 4.01, 11.34], [3.52, 6.18, 11.37], [2.09, 8.68, 11.29], [0.44, -0.14, 12.86]], "top_of_the_easiest_route_A": [[5.56, 6.4, 21.94], [5.19, 9.4, 21.88], [2.72, 7.6, 21.95], [4.49, 7.79, 22.01], [11.28, 1.07, 21.82], [6.95, 1.43, 21.82], [2.04, 9.21, 21.82], [-1.22, 10.32, 21.88], [5.22, 1.65, 21.95], [-4.0, 11.5, 21.94], [4.5, 0.03, 22.01], [4.53, 5.0, 21.82], [0.17, 5.33, 21.82], [2.06, 1.39, 21.82], [-1.19, 2.46, 21.95], [-1.56, 5.52, 21.94], [9.54, 3.7, 21.88], [-2.23, 3.9, 22.01], [-2.26, 8.89, 21.8], [6.95, 9.22, 21.8], [8.83, 5.32, 21.8], [7.97, 1.47, 23.22], [1.5, 10.07, 23.22], [10.8, 0.17, 23.22], [9.01, 0.0, 23.22], [2.04, 6.82, 23.37], [6.61, 6.43, 23.38], [4.72, 10.33, 23.2], [1.08, 5.34, 23.28], [1.6, 2.17, 23.28], [4.08, 4.2, 23.28], [2.25, 3.9, 23.21], [-4.5, 10.58, 23.38], [-0.18, 10.26, 23.2], [4.88, 2.63, 23.37], [7.9, 9.18, 23.23], [8.38, 6.16, 23.23], [-2.76, 8.08, 23.23], [-4.51, 7.81, 23.18], [8.97, 2.83, 23.2], [-0.17, 2.26, 23.37], [-2.11, 6.41, 23.38], [4.95, 10.17, 0.68], [10.39, 0.82, 0.84], [9.0, 3.11, 0.68], [7.59, 5.4, 0.71], [6.31, 7.77, 0.62], [-5.88, 10.24, 0.71], [-0.46, 0.89, 0.66], [-1.81, 3.14, 0.74], [-3.13, 5.49, 0.62], [-4.51, 7.81, 0.79], [-3.19, 10.16, 0.62], [2.24, 0.79, 0.64], [0.85, 3.18, 0.82], [-0.44, 5.47, 0.64], [-1.72, 7.78, 0.71], [-0.43, 10.15, 0.68], [4.94, 0.76, 0.74], [3.58, 3.05, 0.82], [2.33, 5.48, 0.82], [1.0, 7.76, 0.66], [2.27, 10.11, 0.84], [7.61, 0.78, 0.84], [6.22, 3.07, 0.66], [4.96, 5.45, 0.64], [3.63, 7.81, 0.74], [5.56, 6.37, 13.3], [5.12, 9.56, 13.38], [2.8, 7.53, 13.32], [4.57, 7.87, 13.39], [11.29, 1.2, 13.34], [6.78, 1.42, 13.33], [2.1, 9.1, 13.32], [-1.2, 10.18, 13.33], [5.08, 1.58, 13.33], [-4.08, 11.47, 13.33], [-2.29, 11.59, 13.36], [4.46, 5.01, 13.23], [0.12, 5.29, 13.23], [2.05, 1.38, 13.25], [-1.24, 2.6, 13.34], [-1.62, 5.59, 13.28], [9.36, 3.72, 13.31], [11.12, 3.97, 13.36], [-2.19, 8.8, 13.27], [6.81, 9.57, 13.58], [8.7, 5.31, 13.28], [7.88, 1.41, 14.63], [1.56, 10.07, 14.62], [10.7, 0.28, 14.66], [8.96, 0.02, 14.55], [2.23, 6.69, 14.73], [6.51, 6.38, 14.75], [4.59, 10.36, 14.8], [1.16, 5.3, 14.63], [1.53, 2.29, 14.64], [3.94, 4.11, 14.64], [2.21, 3.9, 14.54], [-4.53, 10.67, 14.82], [-0.19, 10.24, 14.72], [4.63, 2.5, 14.74], [7.91, 9.32, 14.86], [8.23, 6.22, 14.67], [-2.79, 8.0, 14.66], [-4.59, 7.87, 14.58], [8.91, 2.84, 14.72], [-0.21, 2.52, 14.74], [-2.1, 6.41, 14.75], [5.5, 6.39, 16.16], [5.14, 9.45, 16.18], [2.7, 7.62, 16.14], [4.46, 7.82, 16.14], [11.23, 1.08, 16.14], [6.94, 1.45, 16.12], [2.0, 9.23, 16.12], [-1.23, 10.29, 16.13], [5.2, 1.64, 16.15], [-4.01, 11.56, 16.2], [4.5, 0.02, 16.14], [4.47, 4.95, 16.11], [0.19, 5.35, 16.1], [2.0, 1.44, 16.12], [-1.24, 2.49, 16.16], [-1.57, 5.52, 16.15], [9.47, 3.73, 16.12], [11.23, 3.91, 16.12], [-2.28, 8.86, 16.11], [6.91, 9.28, 16.25], [8.75, 5.35, 16.11], [7.94, 1.44, 17.54], [1.52, 10.1, 17.54], [10.74, 0.21, 17.56], [8.98, 0.01, 17.53], [2.21, 6.78, 17.59], [6.51, 6.37, 17.58], [4.69, 10.31, 17.61], [1.18, 5.34, 17.54], [1.51, 2.3, 17.56], [3.98, 4.1, 17.55], [2.23, 3.92, 17.53], [-4.53, 10.69, 17.62], [-0.24, 10.27, 17.56], [4.72, 2.5, 17.59], [7.95, 9.26, 17.62], [8.27, 6.2, 17.55], [-2.77, 8.0, 17.55], [-4.53, 7.82, 17.53], [8.97, 2.88, 17.56], [-0.25, 2.47, 17.59], [-2.04, 6.39, 17.59], [5.53, 6.38, 19.03], [5.2, 9.43, 19.02], [2.73, 7.62, 19.03], [4.49, 7.81, 19.04], [11.26, 1.05, 19.0], [6.96, 1.46, 18.99], [2.0, 9.23, 18.98], [-1.23, 10.29, 19.0], [5.21, 1.63, 19.03], [-4.02, 11.54, 19.05], [4.49, 0.01, 19.04], [4.5, 4.95, 18.99], [0.2, 5.36, 18.99], [2.0, 1.43, 18.99], [-1.23, 2.49, 19.04], [-1.55, 5.53, 19.03], [9.5, 3.72, 18.99], [-2.27, 3.91, 19.03], [-2.25, 8.85, 18.98], [6.96, 9.27, 19.03], [8.76, 5.33, 18.97], [7.97, 1.44, 20.41], [1.52, 10.1, 20.41], [10.76, 0.19, 20.42], [9.0, 0.0, 20.44], [2.23, 6.77, 20.47], [6.53, 6.38, 20.47], [4.71, 10.28, 20.44], [1.2, 5.34, 20.42], [1.53, 2.29, 20.43], [4.0, 4.1, 20.42], [2.24, 3.91, 20.45], [-4.51, 10.67, 20.48], [-0.24, 10.28, 20.42], [4.73, 2.49, 20.48], [7.98, 9.24, 20.42], [8.29, 6.2, 20.4], [-2.76, 7.99, 20.4], [-4.51, 7.81, 20.42], [9.01, 2.87, 20.42], [-0.22, 2.47, 20.47], [-2.04, 6.38, 20.47], [3.64, 10.94, 2.86], [9.0, 1.58, 2.86], [7.66, 3.89, 2.76], [6.32, 6.27, 2.83], [4.99, 8.6, 2.73], [6.3, 10.95, 2.76], [11.74, 1.58, 2.79], [10.35, 3.92, 2.73], [9.02, 6.2, 2.76], [7.63, 8.61, 2.76], [-4.48, 10.91, 2.84], [0.92, 1.54, 2.77], [-0.49, 3.93, 2.8], [-1.82, 6.23, 2.83], [-3.11, 8.6, 2.75], [-1.8, 10.9, 2.73], [3.6, 1.51, 2.8], [2.26, 3.9, 2.82], [0.89, 6.24, 2.78], [-0.42, 8.59, 2.76], [0.9, 10.9, 2.86], [6.3, 1.57, 2.78], [4.97, 3.92, 2.77], [3.66, 6.26, 2.8], [2.26, 8.56, 2.78], [4.99, 10.14, 4.92], [10.38, 0.79, 4.92], [9.03, 3.14, 4.92], [7.68, 5.44, 4.89], [6.31, 7.81, 4.91], [7.66, 10.14, 4.89], [-0.44, 0.78, 4.92], [11.72, 3.11, 4.93], [10.38, 5.44, 4.9], [-4.49, 7.8, 4.89], [-3.13, 10.15, 4.9], [2.26, 0.77, 4.9], [0.9, 3.11, 4.92], [-0.44, 5.46, 4.9], [-1.77, 7.8, 4.89], [-0.45, 10.14, 4.91], [4.98, 0.77, 4.92], [3.63, 3.11, 4.92], [2.27, 5.47, 4.92], [0.92, 7.8, 4.92], [2.28, 10.13, 4.92], [7.66, 0.77, 4.93], [6.32, 3.11, 4.92], [4.97, 5.45, 4.9], [3.62, 7.8, 4.92], [3.63, 10.92, 7.08], [9.04, 1.55, 7.09], [7.69, 3.89, 7.06], [6.33, 6.2, 7.04], [4.94, 8.6, 7.02], [6.33, 10.91, 7.04], [11.76, 1.54, 7.08], [10.4, 3.87, 7.06], [9.04, 6.22, 7.0], [7.7, 8.57, 7.0], [-4.48, 10.92, 7.05], [0.92, 1.56, 7.06], [-0.42, 3.88, 7.08], [-1.77, 6.24, 7.06], [-3.11, 8.6, 6.97], [-1.77, 10.94, 7.06], [3.63, 1.57, 7.08], [2.27, 3.89, 7.03], [0.93, 6.23, 7.08], [-0.42, 8.58, 7.04], [0.93, 10.93, 7.07], [6.34, 1.57, 7.08], [4.97, 3.88, 7.07], [3.6, 6.23, 7.07], [2.26, 8.57, 7.08], [4.99, 10.13, 9.21], [10.41, 0.76, 9.2], [9.03, 3.1, 9.21], [7.75, 5.42, 9.12], [6.24, 7.78, 9.06], [7.65, 10.1, 9.1], [-0.4, 0.72, 9.24], [-1.72, 3.06, 9.21], [10.39, 5.44, 9.13], [-3.11, 10.13, 9.14], [2.27, 0.79, 9.13], [0.92, 3.07, 9.25], [-0.4, 5.44, 9.15], [-1.78, 7.85, 9.12], [-0.4, 10.14, 9.18], [4.99, 0.83, 9.2], [3.65, 3.11, 9.25], [2.24, 5.46, 9.26], [0.91, 7.78, 9.23], [2.28, 10.14, 9.19], [7.69, 0.78, 9.21], [6.35, 3.15, 9.25], [4.93, 5.41, 9.13], [3.58, 7.76, 9.19], [3.62, 10.9, 11.25], [9.08, 1.49, 11.26], [7.73, 3.94, 11.32], [6.28, 6.16, 11.14], [4.88, 8.49, 11.27], [6.36, 10.83, 11.3], [11.77, 1.39, 11.28], [10.51, 3.89, 11.21], [9.13, 6.18, 11.46], [8.12, 9.01, 12.26], [-4.44, 10.91, 11.11], [0.99, 1.5, 11.34], [-0.33, 3.88, 11.39], [-1.81, 6.28, 11.1], [-2.99, 8.64, 11.3], [-1.8, 11.02, 11.22], [3.59, 1.62, 11.34], [2.27, 3.87, 11.24], [0.83, 6.2, 11.36], [-0.46, 8.54, 11.27], [0.97, 10.95, 11.24], [6.47, 1.61, 11.28], [4.96, 3.92, 11.37], [3.57, 6.12, 11.38], [2.2, 8.64, 11.25], [-4.37, 7.77, 9.08], [-5.81, 7.75, 10.7]]}, "run_times": ["search for forms and paths on the learned potential PET-MAD, 27 runs (95 to 319 atoms): 2 to 6,075 s each on 8 vCPUs (AMD EPYC, Intel Xeon).", "search for forms and paths on the learned potential PET-MAD, 2 runs (317 to 319 atoms): 12,718 to 19,780 s each on 16 vCPUs (AMD EPYC, Intel Xeon).", "force constants on the learned potential PET-MAD, from which DFT's optimiser starts, 22 runs (317 to 319 atoms): 128 to 1,073 s each on 8 vCPUs (AMD EPYC, Intel Xeon).", "r²SCAN relaxations of forms, paths and saddles in the DFT code, 29 runs (317 to 319 atoms): 15 to 373 s each on one H100.", "r²SCAN single point, with a search for lower electronic states, in the DFT code, 15 runs (317 to 319 atoms): 103 to 124 s each on one H100.", "PBEsol stresses of the perfect crystal, for its lattice, in the DFT code (2 atoms): 13 s on 16 vCPUs (AMD EPYC).", "PBEsol single point, with a search for lower electronic states, in the DFT code, 6 runs (317 to 319 atoms): 53 to 62 s each on one H100.", "RPBE stresses of the perfect crystal, for its lattice, in the DFT code (2 atoms): 13 s on 16 vCPUs (AMD EPYC).", "RPBE single point, with a search for lower electronic states, in the DFT code, 6 runs (317 to 319 atoms): 57 to 66 s each on one H100.", "r²SCAN single point, with a search for lower electronic states, in the DFT code (318 atoms): 100 s on one H200.", "PBEsol single point, with a search for lower electronic states, in the DFT code (318 atoms): 60 s on one H200.", "RPBE single point, with a search for lower electronic states, in the DFT code (318 atoms): 60 s on one H200.", "r²SCAN relaxations of forms, paths and saddles in the DFT code, 9 runs (95 to 97 atoms): 242 to 1,230 s each on 8 vCPUs (AMD EPYC 9755, Intel Xeon).", "r²SCAN single point, with a search for lower electronic states, in the DFT code, 8 runs (95 to 97 atoms): 584 to 1,273 s each on 8 vCPUs (AMD EPYC, AMD EPYC 9755).", "PBEsol single point, with a search for lower electronic states, in the DFT code, 7 runs (95 to 97 atoms): 355 to 734 s each on 8 vCPUs (AMD EPYC, AMD EPYC 9755, Intel Xeon).", "RPBE single point, with a search for lower electronic states, in the DFT code, 7 runs (95 to 97 atoms): 338 to 757 s each on 8 vCPUs (AMD EPYC, AMD EPYC 9755, Intel Xeon, Intel Xeon 6975P-C)."]}